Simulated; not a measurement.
{"formula": "Na2PdF4", "space_group": "P2_1/c", "property": "orbital make-up of the electronic states", "method": {"name": "r²SCAN, with Löwdin's projections of the states", "program": "our DFT code", "known_error": "In our tests on 61 crystals, our DFT code and VASP agreed within 0.05 eV on a centre and 1 point on a share nine times in ten, but another choice of orbitals often changes a share by 10 to 60% of itself, and typically moves a centre by 0.1 eV, or by 0.3 for an early metal's d and 0.7 for a metal's p."}, "notes": ["Our DFT code projects the states on free atoms' orbitals, made orthogonal by Löwdin's method, and our own script averages over energy, so counts and shares are approximate.", "A shell's centre is the mean energy of the middle 80% of its filled states, over all its element's atoms, and its marks are the means around their 10% and 90% points. Its count includes its share of the bonds, so a formally empty shell has one too.", "What a shell has below the lowest energy that is counted, as in the 2s bands of N, O and F, is left out, so its count can be short.", "Energies are from the valence-band top, and states are counted down to −12 eV. A shell may have gaps between its marks, so its centre is a mean and needn't be a level. Weight in a distant band can pull a mark far out, and the centre too.", "The shares of the highest filled and the lowest empty state are means over any states that are degenerate with them. Those within 0.3 eV can differ, since a flatter band nearby can outweigh that state.", "The rest of the states lies in shells that aren't named, such as most elements' outer s, or in no orbital, as between the atoms. Most metals' empty p shells aren't projected on, so their neighbours' counts and shares take in part of that weight.", "The remaining notes are on the crystal's structure and ground state.", "In our tests on compounds of Rh, Ir, Pd, Pt or Au with oxygen or a halogen, the gap in r²SCAN was typically 30 to 50% narrower than HSE06's, which may itself be too wide."], "caution": "The crystal's structure or ground state is in some doubt; see the notes after the results.", "structure": {"cell": {"a": 3.396, "b": 5.581, "c": 9.929, "beta": 93.99}, "sites": [["Na", "4e", 0.2795, 0.0437, 0.3488], ["Pd", "2a", 0, 0, 0], ["F", "4e", 0.2153, 0.1942, 0.5738], ["F", "4e", 0.2166, 0.6796, 0.661]], "relaxed_in": "r²SCAN", "starting_structure": "a calculated one from the Materials Project"}, "values": {"filled_shells": {"Pd 4d": {"electrons_per_atom": 8.4, "centre_eV": -1.69, "lower_mark_eV": -5.7, "upper_mark_eV": -0.5}, "F 2p": {"electrons_per_atom": 5.7, "centre_eV": -4.37, "lower_mark_eV": -5.9, "upper_mark_eV": -2.7}}, "shares_within_0.3_eV_of_the_valence_band_top_percent": {"Pd 4d": 84, "F 2p": 9, "the rest": 7}, "shares_within_0.3_eV_of_the_conduction_band_bottom_percent": {"Pd 4d": 62, "F 2p": 32, "the rest": 5}, "shares_of_the_highest_filled_state_percent": {"Pd 4d": 84, "F 2p": 10, "the rest": 6}, "shares_of_the_lowest_empty_state_percent": {"Pd 4d": 63, "F 2p": 31, "the rest": 7}}, "ground_state": {"method": "r²SCAN", "program": "our DFT code", "energy_above_hull_meV_per_atom": 0, "magnetic_order": "none"}, "notes_on_the_results": {"notes": ["The remaining notes are on the crystal's structure and ground state.", "One compound that might be among its lowest competing phases, Na₁₇Pd₁₅F₄₈ (from the Materials Project, space group P1, with 160 atoms in its primitive cell), went uncalculated, so the energy above the hull may be too low."]}, "run_times": {"this_property": ["Our DFT code, r²SCAN single point with density of states (14 atoms, 120 k-points, 960-point k-mesh for the density of states): 32 s on 16 vCPUs (AMD EPYC)."]}}